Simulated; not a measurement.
{"formula": "SrMgSnSe4", "space_group": "Fdd2", "property": "relaxed structure and ground state", "method": {"name": "PBE", "program": "VASP 6.6.1", "in_general": "The crystal is relaxed with density functional theory in VASP, a plane-wave PAW code, using PBE, a GGA functional, with spin. DFT starts from a learned potential's guess (PET-MAD or PET-OMat) where that lies near the starting structure, and from the starting structure too where the guess goes far. A few collinear magnetic orders are tried wherever a moment survives, and the relaxation keeps the starting symmetry unless such an order lowers it. All this is at 0 K, for perfectly ordered crystals, without zero-point energy, spin–orbit coupling, a Hubbard U or long-range dispersion forces. VASP gives the energies, forces and stresses, and our own optimiser moves the atoms and the cell, with the stress corrected for the finite cutoff."}, "values": {"volume_Å3_per_atom": 29.84, "density_g_per_cm3": 4.34, "formation_energy_eV_per_atom": -1.103, "band_gap_eV": 1.8, "least_direct_gap_eV": 1.8, "magnetic_order": "none"}, "structure": {"cell": {"a": 22.099, "b": 22.329, "c": 13.545}, "sites": [["Sr", "8a", 0, 0, 0], ["Sr", "8a", 0, 0, 0.4961], ["Sr", "16b", 0.0021, 0.2473, 0.9976], ["Mg", "16b", 0.0733, 0.3743, 0.2827], ["Mg", "16b", 0.1121, 0.3764, 0.7496], ["Sn", "16b", 0.0696, 0.1251, 0.2068], ["Sn", "16b", 0.1144, 0.1247, 0.7466], ["Se", "16b", 0.0312, 0.1233, 0.8769], ["Se", "16b", 0.032, 0.3758, 0.6129], ["Se", "16b", 0.0375, 0.3742, 0.1011], ["Se", "16b", 0.0392, 0.1268, 0.3888], ["Se", "16b", 0.1233, 0.2142, 0.6278], ["Se", "16b", 0.1237, 0.0371, 0.6239], ["Se", "16b", 0.1241, 0.0353, 0.1282], ["Se", "16b", 0.1242, 0.2138, 0.1248]], "relaxed_in": "PBE", "starting_structure": "a measured one from the Crystallography Open Database", "before_relaxation": {"space_group": "Fdd2", "cell": {"a": 21.76, "b": 21.858, "c": 13.406}, "sites": [["Sr", "8a", 0, 0, 0], ["Sr", "8a", 0, 0, 0.4958], ["Sr", "16b", 0.002, 0.2473, 0.9963], ["Mg", "16b", 0.0738, 0.3746, 0.2809], ["Mg", "16b", 0.1118, 0.3765, 0.7493], ["Sn", "16b", 0.0693, 0.1251, 0.2063], ["Sn", "16b", 0.1148, 0.1246, 0.7467], ["Se", "16b", 0.0317, 0.1232, 0.875], ["Se", "16b", 0.0323, 0.3758, 0.614], ["Se", "16b", 0.0377, 0.3743, 0.1014], ["Se", "16b", 0.0395, 0.1267, 0.3861], ["Se", "16b", 0.1225, 0.2146, 0.6289], ["Se", "16b", 0.1234, 0.037, 0.6249], ["Se", "16b", 0.1241, 0.0352, 0.1288], ["Se", "16b", 0.1236, 0.2144, 0.1262]]}}, "measured": ["Measured at an unlisted temperature: a = 21.760 Å, b = 21.858 Å and c = 13.406 Å (Assoud et al., Chemistry of Materials, 2004; COD 4000405). The relaxed volume is 4.8% larger. In the measured cell, the relaxed fractional coordinates put every atom within 0.04 Å of its measured place."], "notes_on_the_results": {"notes": ["Relaxed SrMgSnSe₄: space group Fdd2, 56 atoms in the primitive cell, 29.84 Å³ per atom, 4.34 g/cm³", "Neighbours: Sr1, Sr2 and Sr3 have 8 Se at 3.25 to 3.40 Å. Mg1 and Mg2 have 4 Se at 2.56 to 2.65 Å [MgSe₄, with angles of 97 to 127°]. Sn1 and Sn2 have 4 Se at 2.55 to 2.59 Å [SnSe₄, with angles of 100 to 122°]. Se1, Se2, Se3, Se4, Se5, Se6, Se7 and Se8 have 1 Sn at 2.55 to 2.59 Å, 1 Mg at 2.56 to 2.65 Å and 2 Sr at 3.25 to 3.40 Å. The shortest Mg–Sn distance is 3.34 Å.", "Formation energy: −1.103 eV per atom, from fcc Sr (space group Fm-3m), hcp Mg (space group P6_3/mmc), grey Sn (space group Fd-3m) and trigonal Se (space group P3_121).", "Magnetism: no moments survive from a start with parallel spins.", "Band gap (PBE): 1.80 eV, direct, at Γ."]}, "run_times": {"this_calculation": ["The learned potential PET-MAD, first guess at the structure, which DFT may not use (56 atoms): 12 s on 4 vCPUs (Intel Xeon).", "VASP, PBE single point, 2 runs (56 atoms): 15 min (4 k-points, spin-polarised, light settings) and 28 min (16 k-points) on 32 vCPUs.", "The learned potential PET-OMat, finite-difference Hessian to precondition DFT's relaxation (56 atoms): 14 s on 4 vCPUs (Intel Xeon).", "VASP, PBE relaxation (56 atoms, 4 k-points, 4 steps): 29 min on 32 vCPUs (AMD EPYC).", "VASP, PBE single point with band energies (56 atoms, 9 k-points, bands at 16 k-points): 47 min on 32 vCPUs (AMD EPYC).", "Together these used 64 vCPU-hours."]}}